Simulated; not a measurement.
{"formula": "Sr7Al4Sn9", "space_group": "Fmm2", "property": "Mössbauer parameters", "of": {"nucleus": "119Sn"}, "method": {"name": "r²SCAN", "program": "dft", "known_error": "In our tests its isomer shifts missed 27 measured ones by 0.12 mm/s on average, and its splittings were typically a quarter off, and too large for tin(II)."}, "notes": ["The parameters are for atoms at rest. Velocities are for the γ ray of 23.87 keV. The splitting has the sign of eQVzz, for the excited level's tabulated quadrupole moment Q of −132 mb (Stone, IAEA, INDC(NDS)-0833, 2021). A site's number counts its element's sites in the structure's order.", "The isomer shift is against CaSnO₃ or SnO₂, from the density at the nucleus by a straight line that is fitted to the measured shifts of 27 sites. How well it ranks similar crystals hasn't been tested.", "Spin–orbit coupling is left out, which can move the gradients at and beside Sn. In our tests it moved some heavy elements' by next to nothing, and Bi's in Bi₂Se₃ by over half.", "Where the asymmetry is near 1, the signs and Vzz's axis say little."], "caution": "The crystal's structure or ground state is in some doubt; see the notes after the results.", "values": {"sites": {"Sn1": {"isomer_shift_mm_per_s": 2.4, "quadrupole_splitting_mm_per_s": 1.83, "Vzz_1e21_V_per_m2": -20.2, "asymmetry": 0.76, "Vzz_axis": "along b"}, "Sn2": {"isomer_shift_mm_per_s": 2.1, "quadrupole_splitting_mm_per_s": -1.68, "Vzz_1e21_V_per_m2": 19.3, "asymmetry": 0.53, "Vzz_axis": "at 89° to its shortest bond (to Al)"}, "Sn3": {"isomer_shift_mm_per_s": 1.8, "quadrupole_splitting_mm_per_s": -1.13, "Vzz_1e21_V_per_m2": 13.7, "asymmetry": 0.01, "Vzz_axis": "towards a neighbouring Sn"}, "Sn4": {"isomer_shift_mm_per_s": 1.93, "quadrupole_splitting_mm_per_s": 1.24, "Vzz_1e21_V_per_m2": 13.0, "asymmetry": 0.97}, "Sn5": {"isomer_shift_mm_per_s": 2.14, "quadrupole_splitting_mm_per_s": -1.49, "Vzz_1e21_V_per_m2": 17.2, "asymmetry": 0.53, "Vzz_axis": "at 67° to its shortest bond (to Al)"}}, "mean_isomer_shift_mm_per_s": 2.04}, "structure": {"cell": {"a": 10.102, "b": 27.242, "c": 9.042}, "sites": [["Sr", "4a", 0, 0, 0], ["Sr", "8b", 0.25, 0.25, 0.1084], ["Sr", "16e", 0.2263, 0.1053, 0.3643], ["Al", "8c", 0, 0.0581, 0.6525], ["Al", "8c", 0, 0.1999, 0.8733], ["Sn", "4a", 0, 0, 0.3948], ["Sn", "8c", 0, 0.1345, 0.0881], ["Sn", "8c", 0, 0.154, 0.6231], ["Sn", "8c", 0, 0.2036, 0.3449], ["Sn", "8d", 0.217, 0, 0.6607]], "relaxed_in": "r²SCAN", "starting_structure": "a guess, made by putting other elements into a known structure and scaling its cell"}, "ground_state": {"method": "r²SCAN", "program": "dft", "energy_above_hull_meV_per_atom": 40, "magnetic_order": "none"}, "notes_on_the_results": {"notes": ["At Sn4 the asymmetry is so near 1 that the quadrupole splitting and Vzz have no sign.", "By Löwdin's projections, Sn1's valence shell holds 1.46 s and 2.60 p electrons, of which the p orbital along the axis of Vzz holds 1.04 electrons, and the two across it 0.78 each on average; Sn2's valence shell holds 1.37 s and 2.93 p electrons, of which the p orbital along the axis of Vzz holds 0.81 electrons, and the two across it 1.06 each on average; Sn5's valence shell holds 1.35 s and 2.88 p electrons, of which the p orbital along the axis of Vzz holds 0.84 electrons, and the two across it 1.02 each on average. These counts move charge from anions to cations, so they compare only between sites with like neighbours, and to about 0.03 electron. In our tests such counts followed large changes of a gradient, but not always those of about 10%. In a few test crystals an s electron was worth about +3.6 mm/s of shift, and a p electron −0.4.", "The remaining notes are on the crystal's structure and ground state.", "The crystal's relaxation moved far from the starting structure."]}, "run_times": {"this_property": ["r²SCAN single point with electric field gradients, 2 runs (20 atoms): 27 s (144 k-points) and 59 s (320 k-points) on 16 vCPUs.", "r²SCAN single point (20 atoms, 144 k-points): 46 s on 16 vCPUs (AMD EPYC).", "Together these used 35 vCPU-minutes."]}}